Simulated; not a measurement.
{"reaction": "Zr(OEt)4 + H2S → Zr(OEt)3(SH) + EtOH", "what": "Exchange of OEt in tetraethoxozirconium with H2S, in the gas", "ligands": {"OEt": "ethoxo", "SH": "sulfanyl"}, "about": "Each species is calculated as one uncharged molecule in vacuum, in its lowest form found, whatever its form in a real solid, liquid or vapour. Molecules are chosen to fill series, and some have never been made.", "series": ["Exchange of OEt in M(OEt)4 with H2S, in the gas", "Exchange of X in ZrX4 with H2S, in the gas", "Exchange of OEt in Zr(OEt)4 with a co-reactant, in the gas"], "method": {"program": "The DFT code, in Gaussian basis sets, with all electrons and scalar relativity (X2C).", "structures": "Shapes, conformers and spins were searched with the learned potential OrbMol-v2. The lowest few of each spin were then relaxed in PBE0-D3(BJ), which also gave the harmonic vibrations. That used x2c-TZVPPall on C and H, and the energies' basis on other atoms.", "energies": "Single points on those structures, each with a search for lower electronic states, in x2c-TZVPPall (quadruple zeta from K on) with added diffuse functions, and with no counterpoise correction. Open shells are unrestricted, and so is a singlet where that lowers it. Each species has the spin that is lowest in ωB97M-V, which is the main method. ωB97M(2) is a double hybrid.", "CCSD(T)": "On restricted Hartree–Fock orbitals, in x2c-TZVPPall, plus MP2's change on going to x2c-QZVPPall with added diffuse functions. Hf to Hg instead have cc-pwCVTZ-PP and cc-pwCVQZ-PP, with core potentials. The valence is correlated, with any shells just under it, and the rest is frozen. It isn't extrapolated to a complete basis.", "thermal_terms": "An ideal gas at 1 bar, of rigid rotors with PBE0-D3(BJ)'s unscaled harmonic vibrations. The entropy of modes under about 100 cm⁻¹ is damped by Grimme's formula. Only one conformer counts, so entropies and free energies of floppy molecules are rough. All the methods share these terms, and the spin–orbit shift.", "charges_and_bond_orders": "Intrinsic charges and spin populations come from the DFT code's own form of intrinsic atomic orbitals, and bond orders are Wiberg–Mayer indices in similar orbitals.", "spin_orbit_coupling": "Its shift is that of self-consistent two-component PBE0, in a triple-zeta basis with spin–orbit core potentials on heavy atoms. A light degenerate radical has its first-order lowering instead, and a free F, Cl or Br atom has its hydride's shift plus that lowering (an atom's from the DFT code's built-in PBE atom)."}, "check_against_measurements": "This reaction counts as unchecked, as the check had too few cases like it. On 30 measured exchange enthalpies (nearly all the mean, per ligand, of replacing all of a centre's halides, methyls or hydrides with HF or water), ωB97M-V is off by a mean of 5 kJ/mol (11%), and passes the marks that were set beforehand.", "check_of_the_search": "Of 139 random reactions that were searched again, with 2.5 times the effort and other random starts, 0 of 263 species and 2 of 32 saddles came out over 4 kJ/mol lower. The largest fall in a barrier was 41 kJ/mol (13%). The reaction enthalpies moved by a mean of 0.1 kJ/mol (0.04%). That leaves out 1 whose repeat hadn't ended.", "products_less_reactants": {"enthalpy_at_298_K_kJ_per_mol": {"ωB97M-V": 37.8, "PBE0-D3(BJ)": 30.5, "r²SCAN-D4": 33.6, "ωB97M(2)": 36.3, "CCSD(T)": 38.1}, "agreement": "The 5 values agree on its sign. They span 8 kJ/mol, or 20% of ωB97M-V's.", "its_parts_kJ_per_mol": {"ωB97M-V electronic energy": 29.5, "spin–orbit shift": 0.0, "PBE0-D3(BJ) zero-point energy": 10.6, "heating to 298 K": -2.3}, "PBE0-D3(BJ)_entropy_at_298_K_J_per_mol_K": 33, "ωB97M-V_Gibbs_energy_at_1_bar_kJ_per_mol": {"298 K": 28, "500 K": 19, "700 K": 10}, "D3(BJ)_dispersion's_part_of_PBE0's_value_kJ_per_mol": 1.5}, "barrier": {"path": "One step, in the reactant's spin, in which one molecule of the co-reactant binds to the centre, and passes a hydrogen to the leaving ligand's donor atom. No other mechanism was searched, and one may be faster. Any complex of the two reactants isn't calculated here. Where a Lewis acid meets a base such as NH3 or H2O, the barrier from their complex can be higher by 100 kJ/mol or more.", "search": "It's the lowest found in 48 tries with the learned potential OrbMol-v2, refined in PBE0-D3(BJ). Only the potential's own saddle, which lies close by, was followed downhill to both sides.", "check_against_measurements": "This kind of step is unchecked, as the check had no such case. A check on 9 measured activation energies (of β-hydride elimination from alkyls of B, Al and Ga, and of the decay of SiH4, Si2H6 and GeH4) missed its marks, as only 5 gave a saddle in PBE0. With ωB97M-V added for such saddles, 9 of the same cases give one, and ωB97M-V is off by a mean of 10 kJ/mol (6.3%), and most on Si2H6, whose saddle lies under its products. Its changes between like molecules are 83% off, and too few are clear for a verdict.", "notes": ["In enthalpy the saddle lies below the separate products, so parting those takes more than this barrier."], "from_the_separate_reactants_to_the_saddle_without_tunnelling": {"enthalpy_at_298_K_kJ_per_mol": {"ωB97M-V": 11.0, "PBE0-D3(BJ)": -1.2, "r²SCAN-D4": -4.9, "ωB97M(2)": 10.5, "CCSD(T)": 10.3}, "agreement": "The 5 values disagree on its sign. They span 16 kJ/mol, or 145% of ωB97M-V's.", "its_parts_kJ_per_mol": {"ωB97M-V electronic energy": 14.3, "spin–orbit shift": 0.0, "PBE0-D3(BJ) zero-point energy": 0.9, "heating to 298 K": -4.2}, "PBE0-D3(BJ)_entropy_at_298_K_J_per_mol_K": -160, "ωB97M-V_Gibbs_energy_at_1_bar_kJ_per_mol": {"298 K": 59, "500 K": 91, "700 K": 123}, "D3(BJ)_dispersion's_part_of_PBE0's_value_kJ_per_mol": -19.1}, "saddle_in_PBE0-D3(BJ)": {"imaginary_wavenumber_cm⁻¹": 770, "breaking": [{"bond": "S–H", "length_Å": 1.558, "order": 0.58}, {"bond": "Zr–O", "length_Å": 2.093, "order": 0.56}], "forming": [{"bond": "O–H", "length_Å": 1.292, "order": 0.33}, {"bond": "Zr–S", "length_Å": 2.928, "order": 0.28}], "moving_hydrogen's_intrinsic_charge_e": 0.24, "centre's_intrinsic_charge_e": 1.57, "atoms_Å": "Zr 0.000 0.000 0.000; C -3.462 1.621 -1.624; C -2.003 1.682 -2.022; O -1.210 0.923 -1.171; H -4.070 2.228 -2.299; H -3.829 0.594 -1.663; H -3.598 1.997 -0.608; H -1.881 1.318 -3.050; H -1.657 2.723 -2.006; C 3.414 -1.482 -1.175; C 2.053 -1.923 -1.667; O 1.036 -1.113 -1.165; H 3.454 -1.529 -0.085; H 3.620 -0.455 -1.485; H 4.196 -2.128 -1.579; H 1.864 -2.959 -1.364; H 2.018 -1.895 -2.763; C 3.286 2.091 0.921; C 1.935 2.104 1.602; O 0.985 1.397 0.872; H 3.651 1.067 0.819; H 3.217 2.533 -0.075; H 4.014 2.661 1.502; H 1.588 3.137 1.731; H 2.020 1.665 2.604; C -3.137 -2.296 -0.118; C -2.868 -1.316 1.000; O -1.500 -0.981 1.081; H -2.843 -1.871 -1.080; H -2.577 -3.221 0.034; H -4.201 -2.543 -0.164; H -3.442 -0.397 0.846; H -3.175 -1.737 1.962; S 0.906 -1.758 2.159; H -0.597 -1.563 1.798; H 0.886 -0.811 3.109"}}, "rates": {"method": "Transition-state theory for this one path, with no tunnelling or recrossing, for a free precursor molecule in 100 Pa of the co-reactant. It's capped where the step or its reverse would outrun the collisions of hard spheres 5 Å across. Where the two bind by over about 90 kJ/mol, most of the precursor can be held as their complex, and reacts more slowly than this. It's the forward rate alone, in the high-pressure limit, so a small molecule at a reactor's pressure can be far slower, and a surface far faster. The rates aren't checked against measurements, and an error of 10 kJ/mol changes one 8-fold at 300 °C. The methods share their entropies, whose error can be tenfold too, and isn't in the spread.", "200 °C": {"log10_of_the_rate_per_s": {"ωB97M-V": 0.4, "PBE0-D3(BJ)": 1.7, "r²SCAN-D4": 2.2, "ωB97M(2)": 0.4, "CCSD(T)": 0.5}, "spread_across_methods_in_powers_of_ten": 1.8, "in_ωB97M-V": {"set_by": "the saddle", "ΔH_kJ_per_mol": 12, "log10_of_the_prefactor_of_exp(−ΔH/RT)_per_s": 1.7}}, "300 °C": {"log10_of_the_rate_per_s": {"ωB97M-V": 0.7, "PBE0-D3(BJ)": 1.8, "r²SCAN-D4": 2.1, "ωB97M(2)": 0.7, "CCSD(T)": 0.8}, "spread_across_methods_in_powers_of_ten": 1.5, "in_ωB97M-V": {"set_by": "the saddle", "ΔH_kJ_per_mol": 13, "log10_of_the_prefactor_of_exp(−ΔH/RT)_per_s": 1.9}}, "400 °C": {"log10_of_the_rate_per_s": {"ωB97M-V": 0.9, "PBE0-D3(BJ)": 1.9, "r²SCAN-D4": 2.2, "ωB97M(2)": 1.0, "CCSD(T)": 1.0}, "spread_across_methods_in_powers_of_ten": 1.2, "in_ωB97M-V": {"set_by": "the saddle", "ΔH_kJ_per_mol": 14, "log10_of_the_prefactor_of_exp(−ΔH/RT)_per_s": 2.0}}}, "species": [{"species": "Zr(OEt)4", "name": "tetraethoxozirconium", "formula": "C8H20O4Zr", "spin": "singlet", "starts_relaxed": {"by the learned potential": 48, "by DFT, until clearly higher": 2}, "in_PBE0-D3(BJ)": {"bonds_to_the_centre": [{"ligand": "OEt", "count": 4, "distances_Å": {"Zr–O": 1.926}, "bond_order": 0.95, "relaxed_force_constant_N_per_m": 368, "ligand's_intrinsic_charge_e": -0.4}], "angles_degrees": {"O–Zr–O": [109, 110]}, "centre's_charge_e": {"intrinsic": 1.6, "Bader": 2.65}, "dipole_moment_D": 0.06, "highest_filled_level_eV": -7.4, "orbital_gap_eV": 7.14, "zero_point_energy_kJ_per_mol": 734.0, "entropy_at_298_K_J_per_mol_K": 624, "strongest_harmonic_infrared_bands_[cm⁻¹,km/mol]": [[536, 164], [546, 189], [1201, 2198], [3003, 368], [3126, 266]], "atoms_Å": "Zr 0.000 0.000 0.000; C -3.234 1.405 -1.991; C -1.770 1.724 -2.206; O -0.959 1.030 -1.315; H -3.857 1.956 -2.699; H -3.418 0.337 -2.128; H -3.540 1.676 -0.979; H -1.480 1.468 -3.233; H -1.602 2.801 -2.085; C 3.617 -1.655 -0.753; C 2.294 -1.900 -1.446; O 1.275 -1.139 -0.887; H 3.550 -1.917 0.305; H 3.899 -0.603 -0.826; H 4.408 -2.257 -1.207; H 2.030 -2.963 -1.380; H 2.382 -1.659 -2.513; C 3.195 1.831 1.665; C 1.727 2.000 1.995; O 0.928 1.191 1.197; H 3.505 0.795 1.814; H 3.387 2.098 0.624; H 3.809 2.470 2.304; H 1.432 3.048 1.857; H 1.551 1.754 3.050; C -3.525 -1.793 0.758; C -2.260 -1.822 1.590; O -1.243 -1.082 0.999; H -3.879 -0.768 0.635; H -3.340 -2.212 -0.233; H -4.314 -2.377 1.237; H -2.463 -1.422 2.592; H -1.923 -2.858 1.722"}}, {"species": "H2S", "name": "hydrogen sulfide", "formula": "H2S", "smiles": "S", "spin": "singlet"}, {"species": "Zr(OEt)3(SH)", "name": "triethoxo(sulfanyl)zirconium", "formula": "C6H16O3SZr", "spin": "singlet", "starts_relaxed": {"by the learned potential": 48, "by DFT, until clearly higher": 3}, "in_PBE0-D3(BJ)": {"bonds_to_the_centre": [{"ligand": "OEt", "count": 3, "distances_Å": {"Zr–O": 1.907}, "bond_order": 1.03, "relaxed_force_constant_N_per_m": 390, "ligand's_intrinsic_charge_e": -0.34}, {"ligand": "SH", "count": 1, "distances_Å": {"Zr–S": 2.495}, "bond_order": 0.9, "relaxed_force_constant_N_per_m": 164, "ligand's_intrinsic_charge_e": -0.43}], "angles_degrees": {"O–Zr–O": [109, 112], "O–Zr–S": [105, 109, 110]}, "centre's_charge_e": {"intrinsic": 1.49, "Bader": 2.53}, "dipole_moment_D": 3.6, "highest_filled_level_eV": -6.76, "orbital_gap_eV": 6.36, "zero_point_energy_kJ_per_mol": 574.1, "entropy_at_298_K_J_per_mol_K": 592, "strongest_harmonic_infrared_bands_[cm⁻¹,km/mol]": [[1191, 1435], [1240, 205], [3017, 234], [3049, 114], [3129, 177]], "atoms_Å": "Zr 0.000 0.000 0.000; C -2.790 2.864 -0.061; C -2.777 1.559 -0.824; O -1.676 0.774 -0.478; H -1.894 3.448 -0.281; H -2.824 2.679 1.014; H -3.663 3.459 -0.336; H -2.755 1.749 -1.903; H -3.688 0.989 -0.615; C 0.380 2.862 2.786; C 1.450 1.952 2.226; O 0.927 1.066 1.286; H 0.807 3.547 3.522; H -0.077 3.454 1.990; H -0.403 2.278 3.273; H 2.244 2.544 1.757; H 1.912 1.373 3.034; C 3.255 -1.194 -2.093; C 2.020 -0.462 -2.571; O 1.121 -0.250 -1.529; H 3.768 -0.616 -1.322; H 2.984 -2.164 -1.673; H 3.948 -1.357 -2.920; H 2.299 0.505 -3.006; H 1.522 -1.039 -3.359; S -0.566 -2.203 1.026; H 0.716 -2.442 1.361"}}, {"species": "EtOH", "name": "ethanol", "formula": "C2H6O", "smiles": "CCO", "spin": "singlet"}], "run_times": ["search over shapes, conformers and spins, with the learned potential OrbMol-v2, 4 runs (3 to 33 atoms): 17 to 376 s each on 4 vCPUs (AMD EPYC).", "PBE0-D3(BJ) relaxations and vibrations, in the DFT code, 2 runs (27 to 33 atoms): 525 to 536 s each on 16 vCPUs (AMD EPYC).", "single points in four functionals, with PBE0's charges and bond orders, in the DFT code, 3 runs (27 to 36 atoms): 141 to 296 s each on 16 vCPUs (AMD EPYC).", "PBE0-D3(BJ) relaxations and vibrations, in the DFT code, 2 runs (3 to 9 atoms): 8 to 13 s each on 4 vCPUs (AMD EPYC).", "single points in four functionals, with PBE0's charges and bond orders, in the DFT code, 2 runs (3 to 9 atoms): 10 to 28 s each on 4 vCPUs (AMD EPYC).", "PBE0 single points without and with spin–orbit coupling, in the DFT code, 2 runs (33 to 36 atoms): 30 to 45 s each on 16 vCPUs (AMD EPYC).", "CCSD(T) in a triple-zeta basis, and MP2 in a quadruple-zeta one, in the DFT code, 3 runs (27 to 36 atoms): 43 to 78 s each on one H200.", "PBE0 single points without and with spin–orbit coupling, in the DFT code, 2 runs (3 to 9 atoms): 3 to 4 s each on 4 vCPUs (AMD EPYC).", "CCSD(T) in a triple-zeta basis, and MP2 in a quadruple-zeta one, in the DFT code (3 atoms): 7 s on 4 vCPUs (AMD EPYC).", "PBE0 single points without and with spin–orbit coupling, in the DFT code (27 atoms): 38 s on 8 vCPUs (AMD EPYC).", "CCSD(T) in a triple-zeta basis, and MP2 in a quadruple-zeta one, in the DFT code (9 atoms): 7 s on 8 vCPUs (AMD EPYC).", "search for the saddle point, with the learned potential OrbMol-v2 (36 atoms): 1,375 s on 4 vCPUs (AMD EPYC).", "PBE0-D3(BJ) saddle search and vibrations, in the DFT code (36 atoms): 432 s on 16 vCPUs (AMD EPYC)."]}